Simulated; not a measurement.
{"formula": "SrSc(PO4)2", "space_group": "C2/m", "property": "electric field gradients and quadrupole couplings", "method": {"name": "r²SCAN", "program": "dft", "known_error": "In our tests on 74 crystals, none a known magnet or with a U, 83 quadrupole couplings lay typically 10% from the measured ones, but small ones can be far off, and in four salts with nearly degenerate d orbitals Fe's Mössbauer splittings were mostly 1.6 to 3 times too large."}, "notes": ["The gradients are for atoms at rest. Vzz is the tensor's principal value of largest size. A coupling is the size of eQVzz/h, for the isotope's tabulated quadrupole moment Q (Stone, IAEA, INDC(NDS)-0833, 2021). A site's number counts its element's sites in the structure's order.", "The gradients are those of the magnetic state, whose order, uneven filling of the orbitals or slight distortion can give a site a gradient or an asymmetry that the structure's symmetry forbids. Where it makes a site's atoms differ, the largest is given. An NQR line leaves out the hyperfine field of that order, which would split it.", "The remaining notes are on the crystal's structure and ground state.", "Where the moments lie on non-metals, the gap in r²SCAN can be far narrower than a hybrid functional's.", "r²SCAN can choose the wrong magnetic order, or give one to a crystal that really has none."], "caution": "Some of these results are doubtful; see the notes after them.", "structure": {"cell": {"a": 9.138, "b": 5.258, "c": 6.921, "beta": 95.52}, "sites": [["Sr", "2a", 0, 0, 0], ["Sc", "2c", 0, 0, 0.5], ["P", "4i", 0.3428, 0, 0.7553], ["O", "4i", 0.1751, 0, 0.7205], ["O", "4i", 0.3744, 0, 0.9829], ["O", "8j", 0.0914, 0.2592, 0.3222]], "relaxed_in": "r²SCAN", "starting_structure": "a calculated one from the Alexandria database"}, "values": {"sites": {"Sr": {"Vzz_1e21_V_per_m2": -6.75, "asymmetry": 0.97, "isotope": "87Sr", "quadrupole_coupling_size_MHz": 49.8, "highest_NQR_line_MHz": 7.63}, "Sc": {"Vzz_1e21_V_per_m2": -1.87, "asymmetry": 0.61, "Vzz_axis": "at 44° to its shortest bond (to O)", "isotope": "45Sc", "quadrupole_coupling_size_MHz": 9.96, "highest_NQR_line_MHz": 2.05}, "P": {"Vzz_1e21_V_per_m2": 1.4, "asymmetry": 0.1}, "O1": {"Vzz_1e21_V_per_m2": 8.3, "asymmetry": 0.67, "isotope": "17O", "quadrupole_coupling_size_MHz": 5.14, "highest_NQR_line_MHz": 1.44}, "O2": {"Vzz_1e21_V_per_m2": -10.2, "asymmetry": 0.59, "isotope": "17O", "quadrupole_coupling_size_MHz": 6.33, "highest_NQR_line_MHz": 1.79}, "O3": {"Vzz_1e21_V_per_m2": 8.71, "asymmetry": 0.26, "isotope": "17O", "quadrupole_coupling_size_MHz": 5.39, "highest_NQR_line_MHz": 1.6}}}, "ground_state": {"method": "r²SCAN", "program": "dft", "energy_above_hull_meV_per_atom": 105, "magnetic_order": "ferromagnetic", "kind_of_order_is_decided_in_this_method": false}, "notes_on_the_results": {"notes": ["Where the asymmetry is near 1, Vzz's sign and axis say little.", "The remaining notes are on the crystal's structure and ground state.", "The crystal's relaxation began in space group P-3m1 with 12 atoms in the primitive cell, and didn't keep that symmetry.", "The magnetic order is undecided, since the lowest states are too close to rank with confidence.", "The gap depends on the order: in r²SCAN and on the same k-points, another state, with opposed spins and no net moment, has a gap that is 0.18 eV wider."]}, "run_times": {"this_property": ["r²SCAN single point with electric field gradients (24 atoms, 576 k-points, spin-polarised): 1.8 min on 16 vCPUs (Intel Xeon)."]}}